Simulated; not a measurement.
{"formula": "FeGa3", "space_group": "P4_2/mnm", "property": "sound speeds, the Debye temperature, and rough estimates of the thermal conductivity", "method": {"name": "Christoffel's equation for sound, starting from the crystal as relaxed in revTPSS", "program": "VASP 6.6.1", "run_in": "revTPSS", "by_quantity": ["Debye temperature, longitudinal speed of sound, transverse speed of sound: revTPSS, from the elastic constants"], "in_general": "The elastic constants, from strained cells in the ground state's own method, give the speeds and the Debye temperature. Cahill's model gives the conductivity of a glass, and Slack's formula a rough one for the crystal, with no scattering calculated and the anharmonicity guessed from Poisson's ratio. In our test on 51 measured crystals, with r²SCAN's elastic constants, Slack's was typically off by a factor of 2.6, either way. The ground state's own program gives the stresses. Our own scripts fit the elastic constants to them, and apply the published formulas."}, "structure": {"cell": {"a": 6.178, "c": 6.42}, "sites": [["Fe", "4f", 0.1544, 0.1544, 0], ["Ga", "4c", 0, 0.5, 0], ["Ga", "8j", 0.3439, 0.3439, 0.262]], "relaxed_in": "revTPSS", "starting_structure": "a measured one from the Crystallography Open Database"}, "values": {"longitudinal_sound_speed_of_a_polycrystal_in_km/s": 5.59, "shear_sound_speed_of_a_polycrystal_in_km/s": 3.26, "Debye_mean_of_the_sound_speeds_in_km/s": 3.59, "highest_sound_speed_in_any_direction_in_km/s": 5.88, "lowest_sound_speed_in_any_direction_in_km/s": 2.64, "acoustic_impedance_of_a_polycrystal_in_MRayl": 40.2, "Debye_temperature_from_the_elastic_constants_in_K": 431, "least_lattice_thermal_conductivity_at_300_K_by_Cahill's_model_in_W/(m_K)": 0.96, "lattice_thermal_conductivity_at_300_K_by_Slack's_formula_in_W/(m_K)": 10.3}, "notes_on_the_results": {"notes": ["Sound, from the elastic constants by VASP's revTPSS: in a polycrystal 5.59 km/s lengthwise and 3.26 in shear, from a bulk modulus of 123 GPa, a shear modulus of 76.3 GPa and a density of 7.18 g/cm³. Its acoustic impedance is 40.2 MRayl.", "The three waves' speeds in km/s are 5.61, 3.62 and 3.53 along a; 4.73, 3.62 and 3.62 along c. Over all directions they range from 2.64 to 5.88.", "Debye temperature: 431 K, from a mean speed of 3.59 km/s, which is over the single crystal's directions and weights the slowest waves most.", "Cahill's model gives 0.96 W/(m K) at 300 K for the conductivity that its lattice would have as a glass, which is roughly the least that it could have.", "Slack's formula gives 10 W/(m K) at 300 K, for 16 atoms in the primitive cell and a Grüneisen parameter of 1.47, which is only guessed from Poisson's ratio, 0.24. No scattering of phonons was calculated."]}, "run_times": {"this_calculation": ["The learned potential PET-OMat, finite-difference Hessian to precondition DFT's relaxation, 4 runs (16 atoms): 8 to 9 s each on 4 vCPUs (Intel Xeon), summing to 33 s.", "VASP, revTPSS relaxation in a fixed cell for the elastic constants, 4 runs (16 atoms, 900 k-points): from 73 min (2 steps) to 2.6 h (6 steps) on 32 vCPUs, summing to 7.6 h.", "Together these used 243 vCPU-hours."]}}